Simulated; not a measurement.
{"formula": "Cs3ReO5", "space_group": "Cmcm", "property": "band gap under pressure", "method": {"name": "r²SCAN, from cells of slightly less and more volume with the shape and atoms relaxed, at 0 K", "program": "dft", "known_error": "In our tests of r²SCAN on nine mostly stiff crystals without moments, the gap's dE/d ln V was on average 1.0 eV from the measured one and its dE/dP 7 meV per GPa, though a soft crystal's error per GPa can be many times that."}, "notes": ["The slopes leave out spin–orbit coupling, which can change them.", "The remaining notes are on the crystal's structure and ground state.", "The gap in r²SCAN is typically 20 to 30% too narrow, by our tests."], "caution": "Some of these results are doubtful; see the notes after them.", "structure": {"cell": {"a": 9.739, "b": 8.764, "c": 9.137}, "sites": [["Cs", "4c", 0, 0.1986, 0.25], ["Cs", "8e", 0.2684, 0, 0], ["Re", "4c", 0, 0.7442, 0.25], ["O", "4c", 0, 0.5395, 0.25], ["O", "8f", 0, 0.1587, 0.5772], ["O", "8g", 0.1901, 0.7498, 0.25]], "relaxed_in": "r²SCAN", "starting_structure": "a calculated one from the Materials Cloud three-dimensional crystals database, as copied in the data set Massive Atomic Diversity"}, "values": {"gap_slope_with_pressure_meV_per_GPa": 3.9, "gap_slope_with_log_volume_eV": -0.12, "least_direct_gap_slope_with_log_volume_eV": 0.07, "hydrostatic_bulk_modulus_GPa": 31.2}, "ground_state": {"method": "r²SCAN", "program": "dft", "energy_above_hull_meV_per_atom": 0, "band_gap_eV": 3.08, "band_gap_with_spin_orbit_eV": 3.03, "magnetic_order": "none"}, "notes_on_the_results": {"notes": ["With 2% less and more volume (steps of 0.02 in ln V), and the shape and atoms relaxed, the pressure changes by +0.66 and −0.59 GPa, which is a bulk modulus of 31.2 GPa. Each 1% of volume changes a by 0.30%, b by 0.54% and c by 0.17%.", "The r²SCAN gap changes by +2 meV when squeezed and by −3 meV when stretched, so dE/d ln V is −0.12 eV and dE/dP is 3.9 meV per GPa.", "The least direct gap changes by −2 meV when squeezed and by +1 meV when stretched, so its dE/d ln V is 0.07 eV and its dE/dP is −2.2 meV per GPa.", "A slope of under 1 eV in the volume is within the method's error, so even its sign is unsure."]}, "run_times": {"this_property": ["r²SCAN relaxation in a fixed cell, 6 runs (18 atoms, 108 k-points): from 11 s (1 step) to 27 s (6 steps) on 16 vCPUs (AMD EPYC), summing to 2.0 min.", "r²SCAN single point with band energies, 3 runs (18 atoms, 32 k-points, bands at 37 k-points): 9 to 12 s each on 16 vCPUs (AMD EPYC), summing to 32 s.", "Together these used 40 vCPU-minutes."]}}